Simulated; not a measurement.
{"formula": "YMgTe2", "space_group": "Amm2", "property": "Bader charges", "method": {"name": "r²SCAN+rVV10, with Bader's analysis of the density", "program": "our DFT code", "known_error": "In our tests on over 100 crystals, our DFT code's and VASP's mean charges of an element differed by 0.01 e in the median, and by about 0.3 e at most, in perchlorates, where our DFT code's match a calculation with all the electrons."}, "notes": ["Sites are numbered by element in the order of the structure's list, and are given only where an element's atoms differ by 0.05 e or more.", "A Bader charge is not an oxidation state: in a salt it's usually smaller, and in an alloy it also counts how the atoms share the space.", "Our own script averages the atoms' charges, and gives any maximum of the density on a bond between two like atoms of a non-metal or metalloid to those atoms.", "The values leave out spin–orbit coupling."], "caution": "Some of these results are doubtful; see the notes after them.", "structure": {"cell": {"a": 4.199, "b": 4.085, "c": 13.325}, "sites": [["Y", "2a", 0, 0, 0], ["Mg", "2b", 0.5, 0, 0.2087], ["Te", "2a", 0, 0, 0.6789], ["Te", "2b", 0.5, 0, 0.4191]], "relaxed_in": "r²SCAN+rVV10", "starting_structure": "a calculated one from the Alexandria database"}, "values": {"mean_charges_e": null}, "ground_state": {"method": "r²SCAN+rVV10", "program": "our DFT code", "energy_above_hull_meV_per_atom": 66, "magnetic_order": "antiferromagnetic"}, "notes_on_the_results": {"notes": ["A run for this analysis departs from the ground state's: a moment differs by 0.17 μB. So one of the two isn't converged, or they are in different states. For that reason its figures, which follow, don't count as the crystal's values.", "Bader charges, in e, as each element's mean: Y +1.68, Mg +1.41 and Te −1.54.", "Where an element's atoms differ, their charges by site are: Te1 −1.67 and Te2 −1.42.", "The atoms' regions have mean volumes, in Å³, of: Y 17.8, Mg 9.0 and Te 43.8.", "The remaining notes are on the crystal's structure and ground state.", "Only some starts reach its moments, and DFT often gives such a metal moments that the real one lacks, so this one's may not be real.", "The ground state's bands, in r²SCAN+rVV10, touch or overlap only slightly, and that functional can close a real gap."]}, "run_times": {"this_property": ["Our DFT code, r²SCAN+rVV10 single point with Bader charges, 2 runs (8 atoms, 960 k-points, spin-polarised): 2.1 to 2.3 min each on 16 vCPUs (AMD EPYC)."]}}